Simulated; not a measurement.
{"formula": "Co2TiSn", "space_group": "P6_3/mmc", "property": "optical response and colour of a metal", "method": {"name": "r²SCAN", "program": "dft", "known_error": "In our tests on 21 metals, its reflectance near 633 nm missed the measured one by 4 percentage points in the median, but by 19 to 28 in copper, TiN and AuAl₂, and in an earlier test by 38 in VN."}, "notes": ["The spectrum is that of independent particles, without local fields or spin–orbit coupling. The free electrons' damping isn't calculated, but taken as 0.1 eV. The transitions between bands are smeared by 0.1 eV, and their lifetimes, which would smooth peaks and dips, are left out.", "A reflectance is a flat surface's at normal incidence, and the colour is that of its mirror reflection in daylight. They and ε are means over polarisations. The film is free-standing and has that mean ε, and the sunlight is AM1.5G. The sphere is far smaller than the wavelength, and a value for a range is a mean over photon energy. The dip is the lowest clear local minimum from 390 to 750 nm, and its place is only rough.", "These are the figures of the magnetic order that is given, and can change much with that order. The plasma energy and colour can be far off if the moments are false.", "The lowest plasmon is taken as the first energy at which ε₁ rises through zero with an ε₂ under 2, or under 5 if that zero is sharp. The strongest peak of energy loss can lie far higher. Over 8 eV ε₁ often grazes zero, so the plasmon can be many eV wide, and another zero could have counted. Its energy hasn't been tested against measurement.", "The remaining notes are on the crystal's structure and ground state.", "r²SCAN puts the magnetic metals Cr, Fe and Co too low in energy beside many of their compounds, so one that has been made can seem unstable, most of all where that element is among its competing phases.", "r²SCAN can give a metal moments that are too large, or that the real one lacks, and can choose the wrong order."], "structure": {"cell": {"a": 4.224, "c": 7.495}, "sites": [["Co", "4f", "1/3", "2/3", 0.5991], ["Ti", "2a", 0, 0, 0], ["Sn", "2c", "1/3", "2/3", 0.25]], "relaxed_in": "r²SCAN", "starting_structure": "a calculated one from the Open Quantum Materials Database"}, "values": {"unscreened_plasma_energy_of_free_electrons_eV": 1.86, "least_unscreened_plasma_energy_over_polarisations_eV": 1.72, "polarisation_of_plasmon_and_onset": "along c", "lowest_plasmon_eV": 14.66, "interband_onset_eV": null, "reflectance_percent": {"450 nm": 57, "550 nm": 51, "633 nm": 55, "650 nm": 55}, "permittivity_at_633_nm": {"ε1": 8.5, "ε2": 27}, "dip_in_reflectance": {"wavelength_nm": 520, "reflectance_percent": 50}, "interband_ε2": {"0.5 eV": 6.5, "0.75 eV": 7.2, "1 eV": 27, "1.25 eV": 28, "1.5 eV": 33, "2 eV": 26, "3 eV": 22, "5 eV": 8.9}, "colour_CIELAB": {"L*": 77, "a*": 5, "b*": -4, "C*": 6}, "sunlight_absorbed_by_an_opaque_piece_percent": 46, "daylight_through_a_10_nm_film_percent": 19, "width_of_hyperbolic_range_eV": 0.0, "absorption_of_a_small_sphere_in_water_um2_per_um3": {"400 to 700 nm": 9.3, "700 to 1350 nm": 2.7}, "mean_interband_ε2_from_800_to_2500_nm": 21}, "ground_state": {"method": "r²SCAN", "program": "dft", "energy_above_hull_meV_per_atom": 128, "magnetic_order": "ferromagnetic"}, "notes_on_the_results": {"notes": ["The free electrons' plasma energy is 1.86 eV (1.7 across c and 2.1 along c). The plasmon is given for light polarised along c, where the crystal conducts best. That polarisation's ε₁ first rises through zero at 0.37 eV, but with an ε₂ of 16 that is too damped to count as a plasmon. The lowest zero that is sharp, or has little loss, is the plasmon at 14.66 eV.", "Up to 8 eV, the mean ε₂ of the transitions between bands has local peaks of 33 at 1.6 eV and 27 at 2.7 eV. For light polarised along c, the ε₂ of the transitions between bands is already over 1 at 0.3 eV, the lowest energy that is looked at, so no onset is given. A clear window, in which it stays under 1 just above the plasmon, is looked for only where the plasmon lies under 5 eV.", "At 633 nm, depending on the polarisation, it reflects 53% across c and 59% along c, a contrast of 7 points by the unrounded values.", "The absorption of a small sphere of it in water has no strong, clear peak between 0.5 and 5 eV, but rises to 57 μm² per μm³ by 5 eV. The sphere's plasmon needs ε₁ near −3.5 and a small ε₂.", "From 5.74 eV to 6.17 eV, ε₁ is negative for one polarisation and positive for another, and that is the widest of several such stretches. But to count as hyperbolic it has to be larger in size than ε₂ in both, and no such range is 0.05 eV wide. Within that stretch it comes nearest at 5.92 eV, where ε is −1.2 + 8.0i across c and 0.80 + 7.7i along c.", "The remaining notes are on the crystal's structure and ground state.", "The crystal lies 128 meV per atom above another structure of this formula, a measured one (COD 1525529) in space group Fm-3m."]}, "run_times": {"this_property": ["r²SCAN single point with independent-particle optics (8 atoms, 1,008 k-points, 130 bands, k·p interpolation between the k-points, spin-polarised): 1.7 min on 4 vCPUs (AMD EPYC)."]}}